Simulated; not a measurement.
{"formula": "Ba2NiCoN2", "space_group": "Pmmm", "property": "plasma frequency and Fermi velocity", "method": {"name": "r²SCAN", "program": "The DFT code and BoltzTraP2 26.3.1", "known_error": "In our tests on 28 metals, its plasma frequencies missed the measured ones by 13% in the median and were mostly too high, most of all in the magnets Fe and FeSn, at 1.7 and 2.6 times the measured."}, "notes": ["BoltzTraP2 interpolated the bands from 171 irreducible k-points. The sums over the Fermi surface are at 300 K, without spin–orbit coupling. The plasma frequency is Drude's, unscreened. All electrons are taken to have one mean free path λ, which isn't calculated. Correlations that make electrons heavier are left out.", "These are the figures of the magnetic order that is given, and can change much with that order.", "The remaining notes are on the crystal's structure and ground state.", "r²SCAN can give a metal moments that are too large, or that the real one lacks, and can choose the wrong order."], "caution": "The crystal's structure or ground state is in some doubt; see the notes after the results.", "structure": {"cell": {"a": 3.638, "b": 3.607, "c": 8.563}, "sites": [["Ba", "2q", 0, 0, 0.2506], ["Ni", "1f", 0.5, 0.5, 0], ["Co", "1h", 0.5, 0.5, 0.5], ["N", "1b", 0.5, 0, 0], ["N", "1g", 0, 0.5, 0.5]], "relaxed_in": "r²SCAN", "starting_structure": "a calculated one from the Open Quantum Materials Database"}, "values": {"plasma_frequency_eV": 2.77, "rms_fermi_velocity_1e5_m_per_s": 4.6, "resistivity_times_mean_free_path_1e-16_ohm_m2": 30.0, "lowest_plasma_frequency_eV": 1.32, "highest_plasma_frequency_eV": 4.41, "resistivity_times_mean_free_path_along_best_axis_1e-16_ohm_m2": 11.9, "resistivity_times_mean_free_path_along_worst_axis_1e-16_ohm_m2": 126}, "ground_state": {"method": "r²SCAN", "program": "dft", "energy_above_hull_meV_per_atom": 85, "magnetic_order": "antiferromagnetic"}, "notes_on_the_results": {"notes": ["The plasma frequency is 4.41 eV along b, 1.40 along a and 1.32 along c, with a root mean square of 2.77. On their own k-mesh, these sums have 0.26 states per eV and atom at the Fermi level.", "The resistivity times λ is 11.9 × 10⁻¹⁶ Ω m² along b, 121 along a and 126 along c, with a harmonic mean of 30.0.", "The remaining notes are on the crystal's structure and ground state.", "Without a U, r²SCAN may turn an insulating nitride with moments into a metal: in our tests HSE06 opened a gap of over 0.3 eV in 12 of 40 such metals."]}, "run_times": {"this_property": ["r²SCAN single point with band energies, 3 runs (12 atoms, 400 k-points, spin-polarised): from 16 s (bands at 171 k-points) to 22 s (bands at 320 k-points) on 16 vCPUs (AMD EPYC), summing to 56 s.", "BoltzTraP2, band interpolation and Boltzmann transport, 2 runs (12 atoms, 8 bands): 3 s (80 irreducible k-points) and 3 s (171 irreducible k-points) on 4 vCPUs (AMD EPYC).", "Together these used 15 vCPU-minutes."]}}